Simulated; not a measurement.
{"formula": "Ag2GeBr4", "space_group": "Fdd2", "property": "electric field gradients and quadrupole couplings", "method": {"name": "r²SCAN+rVV10", "program": "dft", "known_error": "In our tests on 74 crystals, 83 quadrupole couplings of various elements lay typically 10% from the measured ones, and within 25% four times in five, though small ones can be far off."}, "notes": ["The gradients are for atoms at rest. Vzz is the tensor's principal value of largest size. A coupling is the size of eQVzz/h, for the isotope's tabulated quadrupole moment Q (Stone, IAEA, INDC(NDS)-0833, 2021). A site's number counts its element's sites in the structure's order.", "The remaining notes are on the crystal's structure and ground state.", "r²SCAN+rVV10 puts Cu's and Ag's filled d levels too high, so such a compound's gap is typically 1 to 2 eV too narrow, and can close."], "caution": "Some of these results are doubtful; see the notes after them.", "values": {"sites": {"Ag": {"Vzz_1e21_V_per_m2": 0.87, "asymmetry": 0.56}, "Ge": {"Vzz_1e21_V_per_m2": 1.98, "asymmetry": 0.58, "isotope": "73Ge", "quadrupole_coupling_size_MHz": 9.37, "highest_NQR_line_MHz": 1.52}, "Br1": {"Vzz_1e21_V_per_m2": 18.7, "asymmetry": 0.94, "Vzz_axis": "towards a neighbouring Ge", "isotope": "79Br", "quadrupole_coupling_size_MHz": 139, "highest_NQR_line_MHz": 79.4}, "Br2": {"Vzz_1e21_V_per_m2": -7.27, "asymmetry": 0.64, "Vzz_axis": "at 72° to its shortest bond (to Ag)", "isotope": "79Br", "quadrupole_coupling_size_MHz": 54.3, "highest_NQR_line_MHz": 28.9}}}, "structure": {"cell": {"a": 13.21, "b": 14.013, "c": 8.128}, "sites": [["Ag", "16b", 0.014, 0.2503, 0], ["Ge", "8a", 0, 0, 0.2757], ["Br", "16b", 0.1247, 0.4218, 0.989], ["Br", "16b", 0.1249, 0.4121, 0.5002]], "relaxed_in": "r²SCAN+rVV10", "starting_structure": "a calculated one from the Alexandria database"}, "ground_state": {"method": "r²SCAN+rVV10", "program": "dft", "energy_above_hull_meV_per_atom": 27, "magnetic_order": "none"}, "notes_on_the_results": {"notes": ["By Löwdin's projections, Br1's p orbital along the axis of Vzz holds 1.65 electrons, and the two across it 1.87 each on average; Br2's p orbital along the axis of Vzz holds 1.86 electrons, and the two across it 1.77 each on average. These counts move charge from anions to cations, so they compare only between sites with like neighbours, and to about 0.03 electron. In our tests such counts followed large changes of a gradient, but not always those of about 10%.", "Where the asymmetry is near 1, Vzz's sign and axis say little.", "The remaining notes are on the crystal's structure and ground state.", "The crystal's relaxation moved far from the starting structure."]}, "run_times": {"this_property": ["r²SCAN+rVV10 single point with electric field gradients (14 atoms, 5×5×5 k-mesh): 20 s on 16 vCPUs (Intel Xeon).", "r²SCAN+rVV10 single point (14 atoms, 5×5×5 k-mesh): 43 s on 16 vCPUs (Intel Xeon).", "Together these used 17 vCPU-minutes."]}}